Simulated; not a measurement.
{"formula": "Cs2LiAmBr6", "space_group": "Fm-3m", "property": "relaxed structure and formation energy", "method": {"name": "r²SCAN+rVV10", "program": "dft", "known_error": "On compounds of Pa to Cm in our tests, with or without rVV10, it missed over 50 measured formation enthalpies by 0.07 to 0.08 eV per atom and 147 volumes by 2.2% on average."}, "notes": ["DFT took every step of the relaxation. No distortion of lower symmetry was looked for, except any that an order of spins or orbitals brings, so the crystal may be unstable against one.", "The values with spin–orbit coupling rest on a further run, with no atom moved and the spins started along c. All the others leave it out. With Pa to Cm we haven't tested the coupling's effect on the formation energy against measurement, and it can differ much between functionals and between programs.", "The hull is built from a list of measured and predicted phases of these elements, in the same method. Most of those were relaxed by a learned potential and then loosely by DFT, which in a few left the potential's cell as it was.", "In our tests the cohesive energies of Th to Cm missed by up to 1 eV per atom.", "The density takes Am's mass number as 243.", "Our list of phases has no other structure of this formula, so none was compared.", "Nearly all the compounds of Am from which the hull is built are copies of like elements' compounds, so a missing competing phase is likelier than usual.", "A partly filled 5f shell has several states in r²SCAN, and a calculation can end in one that is up to 0.1 eV per atom above the lowest, with another gap and another ranking of the magnetic orders. In our tests against measurement, r²SCAN bound trivalent americium too weakly, by about 0.8 eV for each Am atom, and tetravalent by 0.4. So it can make americium divalent where it really isn't.", "The moments on americium are the spins alone, without the orbital moment. In trivalent americium, the usual kind, the orbital moment cancels the spin, so americium may really have no moment.", "Americium has no stable isotope, so this crystal is radioactive.", "r²SCAN+rVV10 can choose the wrong magnetic order, or give one to a crystal that really has none."], "caution": "Some of these results are doubtful; see the notes after them.", "values": {"formation_energy_eV_per_atom": -1.957, "energy_above_hull_meV_per_atom": 0, "cohesive_energy_eV_per_atom": 3.43, "band_gap_eV": 0.41, "gap_is_direct": false, "least_direct_gap_eV": 0.48, "density_g_per_cm3": 4.88, "volume_Å3_per_atom": 33.89, "magnetic_order": "ferromagnetic", "kind_of_order_is_decided_in_this_method": false, "net_moment_μB_per_formula_unit": 6.0, "formation_energy_with_spin_orbit_eV_per_atom": -1.966, "band_gap_with_spin_orbit_eV": 0.35, "dimensions_of_bonding": 3, "is_polar": false, "nearest_neighbours_Å": {"Li–Br": 2.7, "Am–Br": 2.84, "Cs–Br": 3.91}, "neighbours": {"Cs": "12 Br at 3.91 Å [CsBr₁₂ cuboctahedron]", "Li": "6 Br at 2.70 Å [LiBr₆ octahedron]", "Am": "6 Br at 2.84 Å [AmBr₆ octahedron]", "Br": "1 Li at 2.70 Å, 1 Am at 2.84 Å and 4 Cs at 3.91 Å"}, "lowest_mixture_of_other_formulas": [{"formula": "Cs2AmBr5", "space_group": "Pnma", "share_of_atoms": 0.8, "formation_energy_eV_per_atom": -2.006, "structure_is_by_analogy": true}, {"formula": "LiBr", "space_group": "Fm-3m", "share_of_atoms": 0.2, "formation_energy_eV_per_atom": -1.736, "structure_is_from": "the Materials Project"}], "energy_above_that_mixture_meV_per_atom": -5}, "structure": {"cell": {"a": 11.068}, "sites": [["Cs", "8c", 0.25, 0.25, 0.25], ["Li", "4a", 0, 0, 0], ["Am", "4b", 0.5, 0.5, 0.5], ["Br", "24e", 0.2438, 0, 0]], "relaxed_in": "r²SCAN+rVV10", "before_relaxation": {"source": "a guess, made by putting other elements into another crystal's structure, with its cell estimated from like compounds, by learned potentials and a fit to DFT's volumes", "space_group": "Fm-3m", "cell": {"a": 11.16}, "sites": [["Cs", "8c", 0.25, 0.25, 0.25], ["Li", "4a", 0, 0, 0], ["Am", "4b", 0.5, 0.5, 0.5], ["Br", "24e", 0.2443, 0, 0]]}}, "notes_on_the_results": {"notes": ["Through its 6 Br, Li shares corners with 6 Am. Through its 6 Br, Am shares corners with 6 Li. That count leaves out Cs.", "The formation energy is relative to bcc Cs, bcc Li, double hcp Am (antiferromagnetic in r²SCAN+rVV10, unlike the real metal) and solid Br₂.", "The relaxed crystal is itself among the listed phases, one built by analogy with a form of Cs₂LiNdBr₆.", "The magnetic order is undecided, since the lowest states are too close to rank with confidence.", "A distortion to a lower symmetry strains the crystal by up to 1.0% and shifts atoms by up to 0.02 Å, which is averaged out in the structure that is given.", "Both edges of the gap belong to the majority spin. The least direct gap within one spin lies at L. r²SCAN puts the filled 5f levels of americium too high and the empty ones too low, so the real gap may be much wider than r²SCAN's, as it was by 1.5 to 2 eV in our tests of three dioxides.", "Spin–orbit coupling changes the gap by at most a third, and on average narrows the direct gaps by under a third of the least one, so the bands are taken not to be inverted by it."]}, "run_times": {"relaxation_and_ground_state": ["r²SCAN+rVV10 single point, 8 runs (10 atoms, spin-polarised): from 25 s (3×3×3 k-mesh) to 56 s (4×4×4 k-mesh, light settings) on 4 vCPUs, summing to 5.8 min.", "r²SCAN+rVV10 single point, 8 runs (spin-polarised): from 15 s (20 atoms, 25 k-points, light settings) to 77 s (20 atoms, 196 k-points) on 16 vCPUs (Intel Xeon), summing to 5.0 min.", "r²SCAN+rVV10 relaxation, 3 runs (spin-polarised): from 53 s (10 atoms, 5×5×5 k-mesh, 5 steps) to 2.7 min (20 atoms, 64 k-points, 4 steps) on 16 vCPUs (Intel Xeon), summing to 4.5 min.", "r²SCAN+rVV10 single point with band energies, 3 runs (10 atoms, 5×5×5 k-mesh, spin-polarised): from 20 s (bands at 27 k-points) to 49 s (bands at 62 k-points) on 16 vCPUs (Intel Xeon), summing to 89 s.", "r²SCAN+rVV10 single point with band energies (10 atoms, 50 k-points, bands at 11 k-points, spin-polarised): 31 s on 4 vCPUs (AMD EPYC).", "r²SCAN+rVV10+SOC single point with band energies, 2 runs (10 atoms, 50 k-points): 2.8 min (bands at 11 k-points) and 8.2 min (with a search for the band edges over many further k-points) on 16 vCPUs (Intel Xeon).", "Together these used 6.3 vCPU-hours."]}}